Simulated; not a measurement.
{"material": "amorphous SiO₂/largely crystalline HfO₂ with an oxide layer of 75% Tc and 25% Ge", "family": "dipole layers between amorphous silica and largely crystalline hafnia", "design": {"dopant": "Ge", "codopant": "Tc", "share": 75}, "added_cations_1e14_per_cm2": {"Ge": 1.81, "Tc": 5.44}, "method": "Learned potentials made this structure. NEP89 quenched the two films, and PET-MAD relaxed them, and then, with every mass set to 25 u, melted the middle of the stack at 5000 K, held it at 3200 K for 4.5 ps, cooled it to 1400 K in 9 ps and then to 100 K, and relaxed it. r²SCAN at 500 eV (PAW, Γ point, dipole correction) then relaxed it for up to 12 steps, towards 0.12 eV/Å. Atoms tagged 0 stayed where the potentials put them, and those tagged 2 moved as one body. The undoped stacks' and crystalline oxides' values were calculated beforehand in the DFT code, with the same PAW files. A threshold shift is the vacuum step of a blank, which is the same stack with a layer of HfO₂, less this stack's. In trials with Tc alone, no chain of bonds joined the silica to the hafnia in 8 of 11 cells. The shift of such a cell is that of two separate faces with the oxide between them, and not of a bonded gate stack.", "check_against_measurements": "This method missed its check: for six elements, differences between mean shifts were 0.32 V off, where 0.25 was allowed and predicting no change gives 0.44. That supports a large change's direction, and not its size. The other quantities are unchecked. No measured shift was compared for Ge. No measured shift was compared for Tc.", "limits": "There is no silicon channel, gate metal or fixed charge, and the layer was put at the interface by hand. The potentials have no explicit long-range electrostatics. PET-MAD's energies favour large dipoles more than r²SCAN's do, so it probably exaggerates differences between layers. The slab's free faces can set its gap. The melt's height is fixed by an assumed volume for each oxide, which the added thickness mostly repeats.", "note": "This is one small glass. Its step scatters from glass to glass by 0.6 to 1.2 V, depending on the layer, so only the mean of many is a prediction. A state's shares are as the DFT code divides it among the atoms, and another division would give other shares.", "zero_of_the_shifts": "The blank only adds HfO₂ to HfO₂, which should shift nothing, yet its vacuum step lies 0.26 ± 0.05 V from that of the stack with no layer, for an unknown cause. So the zero of these shifts is unsure by about that much, and those from the blank were mostly more negative than the measured ones.", "left_out_of_the_mean_because": "the gap was under 0.2 eV", "r2SCAN": {"vacuum_step_hafnia_less_silica_eV": -2.596, "slab_gap_eV": 0.024, "highest_filled_state_shares": {"Si": 0.05, "O": 0.95, "Hf": 0.0, "Tc": 0.0, "Ge": 0.0}, "lowest_empty_state_shares": {"Si": 0.0, "O": 0.46, "Hf": 0.02, "Tc": 0.51, "Ge": 0.0}, "threshold_shift_V": 1.329, "largest_force_left_eV_per_angstrom": 0.479, "dopants": {"Ge": {"effective_coordination_number": 3.92, "oxygen_bond_angstrom": 1.744, "share_of_its_oxygens_on_Si": 0.5, "share_of_its_oxygens_on_Hf": 0.12}, "Tc": {"effective_coordination_number": 3.81, "oxygen_bond_angstrom": 1.725, "share_of_its_oxygens_on_Si": 0.04, "share_of_its_oxygens_on_Hf": 0.28}}, "Si_O_Si_bridges": 45, "oxygens_on_one_Si": 6, "O_O_bonds": 0}, "structure_from_the_learned_potentials": {"cell_angstrom": [10.5, 10.5, 32.0], "elements": "Si O Si O O O O O O Si O O Si O O O Si O O O Si O O O Si O O O O O Si O Si Si Si Si Si Si O O O O O Si Si O O O Si O O Si O Si Si O O Si O Si O O O O Si O O O O O Si O O O O Hf O O O O Hf O O Hf O Hf Hf O O O O O Hf O Hf O Hf O Hf Hf Hf O Hf O Hf O Hf O Hf O O Hf O O Hf O Hf O O O O O O Hf Hf Hf Hf O O O O Hf O O O O O O O O O Hf O O O O O Tc O Ge O O Tc O O O O O Tc O O O O O O O O O Tc Tc O O O Tc O O Ge", "tags": "110101100111101110000000111110101111000111001001001010011001101110010001122221121222121211112112111212122211222112112211121112211222222211112212111111111111111111111111111111111", "positions_angstrom": [[9.683, 4.409, 13.52], [6.344, 2.584, 13.192], [9.562, 9.841, 6.732], [9.722, 7.536, 11.798], [8.583, 8.67, 6.124], [10.464, 3.86, 12.233], [2.168, 2.344, 12.195], [3.155, 3.699, 8.287], [9.185, 4.072, 6.027], [3.799, 5.269, 11.682], [2.081, 0.56, 10.048], [9.312, 9.679, 10.461], [8.296, 6.768, 8.909], [2.905, 9.26, 8.02], [3.924, 9.326, 10.389], [6.32, 2.962, 10.529], [2.52, 9.526, 9.587], [1.441, 1.63, 7.723], [7.373, 2.01, 6.206], [2.531, 6.176, 7.737], [7.741, 3.559, 6.658], [5.068, 5.57, 8.017], [2.299, 7.861, 5.796], [6.284, 1.317, 8.478], [1.737, 0.89, 11.62], [1.293, 3.294, 10.036], [9.779, 7.42, 9.187], [4.536, 6.462, 12.497], [8.228, 0.577, 12.553], [8.574, 0.166, 7.749], [5.531, 7.62, 13.055], [7.752, 3.458, 8.314], [4.157, 10.104, 11.798], [7.239, 2.35, 9.363], [5.454, 2.577, 11.822], [9.165, 0.597, 11.187], [7.122, 0.737, 7.222], [2.515, 6.272, 6.119], [0.587, 4.054, 7.742], [2.664, 10.332, 12.45], [4.824, 1.087, 11.652], [3.703, 5.638, 10.126], [2.121, 0.061, 5.818], [1.067, 1.28, 6.154], [8.321, 6.683, 11.924], [4.037, 5.784, 5.642], [10.129, 0.573, 5.819], [1.311, 8.615, 10.245], [3.575, 5.255, 8.571], [0.416, 9.106, 7.244], [5.423, 7.642, 14.702], [7.108, 8.424, 6.823], [8.606, 5.465, 12.98], [5.492, 5.781, 6.456], [1.964, 9.177, 6.693], [7.831, 6.274, 10.44], [5.078, 9.118, 12.658], [1.657, 3.068, 8.459], [7.347, 8.009, 8.382], [1.431, 3.665, 11.603], [8.321, 5.724, 7.756], [6.373, 9.893, 6.663], [2.238, 4.995, 12.069], [4.495, 3.85, 12.003], [10.216, 8.318, 10.424], [0.985, 2.749, 5.444], [1.237, 5.369, 5.571], [8.512, 1.669, 10.172], [6.233, 7.219, 6.19], [6.572, 4.59, 6.13], [0.334, 4.105, 6.142], [7.069, 7.452, 12.629], [5.794, 8.947, 20.917], [2.323, 8.167, 24.735], [0.56, 3.234, 26.55], [4.072, 7.054, 25.022], [5.818, 5.647, 24.536], [0.446, 1.549, 22.743], [4.039, 1.484, 22.968], [7.576, 0.427, 26.487], [5.782, 0.003, 22.429], [4.068, 3.238, 26.548], [0.566, 0.425, 26.493], [4.066, 1.803, 25.023], [7.662, 1.249, 15.355], [0.572, 7.051, 25.028], [9.503, 5.129, 22.451], [7.564, 3.237, 26.546], [9.393, 3.412, 21.059], [6.332, 9.151, 17.032], [9.337, 6.531, 21.107], [9.703, 3.657, 16.983], [9.314, 4.386, 26.123], [1.966, 0.256, 15.226], [7.438, 2.614, 21.235], [2.31, 0.39, 24.538], [9.247, 0.142, 22.316], [4.842, 10.445, 15.177], [4.158, 2.781, 21.432], [2.314, 4.386, 26.123], [2.251, 0.147, 22.411], [5.816, 2.918, 24.728], [3.951, 8.092, 21.016], [4.064, 5.678, 26.489], [0.562, 1.8, 25.021], [4.078, 8.486, 26.55], [7.646, 7.991, 21.211], [0.663, 6.68, 22.916], [5.817, 4.388, 26.117], [7.572, 8.486, 26.548], [5.822, 8.17, 24.727], [5.914, 5.339, 22.453], [2.044, 6.591, 20.78], [9.315, 5.646, 24.542], [2.448, 5.372, 22.425], [7.642, 4.261, 22.609], [9.325, 9.639, 26.119], [9.325, 8.168, 24.735], [3.09, 4.374, 20.645], [4.138, 4.21, 22.906], [7.365, 6.835, 22.875], [0.577, 8.483, 26.555], [5.783, 3.926, 20.917], [2.691, 5.564, 19.088], [0.516, 7.991, 21.277], [7.567, 1.802, 25.017], [5.825, 9.636, 26.118], [9.416, 6.418, 17.031], [0.563, 9.495, 22.688], [5.819, 0.394, 24.536], [7.563, 5.679, 26.495], [7.572, 7.053, 25.022], [4.068, 0.427, 26.492], [2.313, 2.914, 24.738], [9.32, 0.393, 24.532], [2.308, 5.642, 24.54], [8.025, 7.828, 19.027], [6.229, 6.455, 17.631], [4.133, 6.78, 22.596], [7.565, 9.485, 22.674], [0.566, 5.675, 26.5], [2.323, 9.636, 26.124], [7.51, 1.575, 22.947], [9.314, 2.921, 24.73], [9.533, 9.155, 17.087], [7.122, 3.714, 16.279], [7.883, 1.847, 18.003], [5.06, 8.968, 15.951], [5.66, 1.42, 20.978], [0.638, 4.474, 16.291], [1.685, 3.028, 15.945], [10.072, 1.199, 16.249], [5.959, 5.48, 18.947], [1.833, 0.906, 17.882], [4.07, 6.961, 19.278], [2.254, 9.188, 20.839], [4.517, 4.558, 18.482], [0.852, 4.128, 22.275], [8.286, 2.55, 16.552], [2.383, 1.776, 21.038], [1.609, 5.404, 17.353], [6.262, 6.368, 20.564], [0.136, 0.893, 11.804], [8.95, 3.081, 14.183], [3.655, 8.591, 16.801], [3.994, 9.528, 22.603], [0.408, 7.702, 19.044], [1.041, 3.574, 19.475], [9.464, 7.78, 18.048], [0.603, 2.625, 20.823], [0.145, 5.014, 14.704], [7.304, 4.445, 18.906], [8.364, 0.98, 20.707], [1.289, 1.292, 16.342], [9.345, 9.08, 20.935], [0.057, 1.16, 20.207], [7.796, 1.81, 13.677]]}, "structure_after_r2SCAN": {"cell_angstrom": [10.5, 10.5, 32.0], "elements": "Si O Si O O O O O O Si O O Si O O O Si O O O Si O O O Si O O O O O Si O Si Si Si Si Si Si O O O O O Si Si O O O Si O O Si O Si Si O O Si O Si O O O O Si O O O O O Si O O O O Hf O O O O Hf O O Hf O Hf Hf O O O O O Hf O Hf O Hf O Hf Hf Hf O Hf O Hf O Hf O Hf O O Hf O O Hf O Hf O O O O O O Hf Hf Hf Hf O O O O Hf O O O O O O O O O Hf O O O O O Tc O Ge O O Tc O O O O O Tc O O O O O O O O O Tc Tc O O O Tc O O Ge", "tags": "110101100111101110000000111110101111000111001001001010011001101110010001122221121222121211112112111212122211222112112211121112211222222211112212111111111111111111111111111111111", "positions_angstrom": [[9.46, 4.227, 13.349], [6.116, 2.297, 13.207], [9.562, 9.841, 6.732], [9.644, 7.466, 11.741], [8.583, 8.67, 6.124], [10.391, 3.824, 12.123], [2.069, 2.27, 12.218], [3.155, 3.699, 8.287], [9.185, 4.072, 6.027], [3.757, 5.214, 11.667], [2.001, 0.455, 10.074], [9.352, 9.594, 10.31], [8.255, 6.729, 8.858], [2.905, 9.26, 8.02], [3.853, 9.196, 10.415], [6.401, 2.86, 10.6], [2.475, 9.442, 9.586], [1.441, 1.63, 7.723], [7.373, 2.01, 6.206], [2.531, 6.176, 7.737], [7.741, 3.559, 6.658], [5.068, 5.57, 8.017], [2.299, 7.861, 5.796], [6.284, 1.317, 8.478], [1.663, 0.807, 11.641], [1.307, 3.241, 10.031], [9.772, 7.277, 9.144], [4.498, 6.407, 12.48], [8.077, 0.361, 12.32], [8.574, 0.166, 7.749], [5.482, 7.579, 13.026], [7.752, 3.458, 8.314], [4.083, 10.031, 11.784], [7.271, 2.325, 9.355], [5.365, 2.466, 11.762], [9.153, 0.484, 11.066], [7.122, 0.737, 7.222], [2.515, 6.272, 6.119], [0.587, 4.054, 7.742], [2.613, 10.274, 12.477], [4.699, 1.013, 11.486], [3.652, 5.632, 10.126], [2.121, 0.061, 5.818], [1.067, 1.28, 6.154], [8.233, 6.629, 11.847], [4.037, 5.784, 5.642], [10.129, 0.573, 5.819], [1.299, 8.477, 10.213], [3.575, 5.255, 8.571], [0.416, 9.106, 7.244], [5.382, 7.527, 14.679], [7.108, 8.424, 6.823], [8.444, 5.352, 12.843], [5.492, 5.781, 6.456], [1.964, 9.177, 6.693], [7.751, 6.228, 10.363], [5.015, 9.094, 12.699], [1.657, 3.068, 8.459], [7.347, 8.009, 8.382], [1.392, 3.606, 11.595], [8.249, 5.741, 7.658], [6.373, 9.893, 6.663], [2.211, 4.919, 12.088], [4.463, 3.781, 11.915], [10.202, 8.203, 10.362], [0.985, 2.749, 5.444], [1.237, 5.369, 5.571], [8.58, 1.632, 10.091], [6.233, 7.219, 6.19], [6.572, 4.59, 6.13], [0.334, 4.105, 6.142], [7.012, 7.432, 12.572], [4.941, 8.048, 20.896], [1.479, 7.227, 24.689], [-0.284, 2.293, 26.504], [3.228, 6.113, 24.976], [4.974, 4.706, 24.49], [-0.416, 0.616, 22.656], [3.201, 0.56, 22.91], [6.732, -0.514, 26.441], [4.933, -0.915, 22.39], [3.224, 2.297, 26.503], [-0.277, -0.516, 26.447], [3.222, 0.862, 24.978], [7.641, 0.82, 15.102], [-0.272, 6.11, 24.983], [8.677, 4.232, 22.39], [6.72, 2.296, 26.5], [8.568, 2.557, 20.959], [5.749, 8.742, 17.248], [8.516, 5.631, 21.049], [9.112, 3.095, 16.829], [8.471, 3.446, 26.078], [1.303, -0.377, 15.184], [6.619, 1.699, 21.203], [1.467, -0.55, 24.493], [8.413, -0.774, 22.301], [4.303, 10.118, 15.406], [3.346, 1.876, 21.384], [1.47, 3.445, 26.078], [1.386, -0.728, 22.357], [4.972, 1.978, 24.683], [3.094, 7.218, 21.031], [3.221, 4.737, 26.444], [-0.282, 0.86, 24.976], [3.235, 7.545, 26.504], [6.808, 7.094, 21.173], [-0.176, 5.756, 22.869], [4.973, 3.447, 26.072], [6.728, 7.546, 26.502], [4.979, 7.23, 24.681], [5.099, 4.419, 22.394], [1.253, 5.738, 20.756], [8.471, 4.706, 24.497], [1.622, 4.456, 22.391], [6.823, 3.334, 22.572], [8.481, 8.698, 26.073], [8.482, 7.228, 24.689], [2.295, 3.485, 20.625], [3.316, 3.281, 22.869], [6.553, 5.904, 22.83], [-0.267, 7.543, 26.51], [4.976, 3.015, 20.86], [1.921, 4.688, 19.094], [-0.32, 7.1, 21.246], [6.724, 0.862, 24.972], [4.981, 8.695, 26.073], [8.615, 5.748, 16.932], [-0.262, 8.571, 22.673], [4.976, -0.547, 24.49], [6.719, 4.738, 26.45], [6.728, 6.113, 24.977], [3.225, -0.514, 26.446], [1.469, 1.974, 24.692], [8.477, -0.547, 24.486], [1.465, 4.702, 24.494], [7.201, 7.02, 18.989], [5.35, 5.78, 17.557], [3.305, 5.859, 22.57], [6.711, 8.568, 22.635], [-0.278, 4.735, 26.454], [1.48, 8.695, 26.078], [6.672, 0.638, 22.901], [8.47, 1.98, 24.684], [8.694, 8.472, 17.1], [6.475, 3.04, 16.129], [7.27, 1.19, 17.884], [4.639, 8.582, 16.006], [4.851, 0.5, 20.94], [0.083, 3.898, 16.158], [1.063, 2.434, 15.774], [9.787, 0.534, 16.817], [5.095, 4.743, 18.83], [1.897, 0.475, 17.737], [3.333, 6.06, 19.304], [1.408, 8.34, 20.796], [3.703, 3.746, 18.352], [0.032, 3.229, 22.21], [7.714, 1.995, 16.499], [1.535, 0.929, 21.005], [0.926, 4.754, 17.355], [5.482, 5.475, 20.525], [0.056, 0.777, 11.832], [8.73, 2.867, 13.89], [3.22, 7.911, 16.592], [3.132, 8.611, 22.59], [-0.446, 6.943, 19.02], [0.236, 2.823, 19.396], [8.633, 7.061, 17.998], [-0.228, 1.786, 20.69], [-0.204, 4.717, 14.672], [6.436, 3.713, 18.768], [7.625, 0.113, 20.675], [0.92, 0.717, 16.39], [8.511, 8.182, 20.928], [-0.722, 0.353, 19.986], [7.647, 1.569, 13.458]]}, "run_times": ["melt and quench of 2 cells with the learned potential PET-MAD, 64 runs (177 atoms): 2,318 to 9,558 s each on 4 vCPUs (AMD EPYC, Intel Xeon).", "r²SCAN relaxation, 124 runs (177 atoms): 171 to 2,116 s each on 16 vCPUs (AMD EPYC, Intel Xeon).", "HSE06 single point, 3 runs (177 atoms): 938 to 993 s each on 16 vCPUs (AMD EPYC)."]}